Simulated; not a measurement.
{"formula": "SrHfS3", "space_group": "Pnma", "property": "refractive index and optical absorption", "method": {"name": "r²SCAN by independent particles, moved to HSE06's gap, without excitons, local fields, phonons or spin–orbit coupling", "program": "dft", "known_error": "In our tests on 54 crystals with direct gaps over 1.2 eV, it missed the refractive index measured below the gap by 3% on average, while Abbe numbers were about a quarter too high, and absorption near the edge was often only half the measured."}, "notes": ["The onsets share the error of HSE06's gap. In our tests on 150 semiconductors to which it gave 1 to 4 eV, HSE06 missed the measured gap by 0.3 eV on average, and was up to about 1 eV too narrow in ionic ones.", "The remaining notes are on the crystal's structure and ground state.", "A crystal with this formula and space group has been made, but this one began from another, predicted structure, and needn't have the same arrangement of atoms."], "caution": "Some of these results are doubtful; see the notes after them.", "structure": {"cell": {"a": 8.609, "b": 3.805, "c": 13.92}, "sites": [["Sr", "4c", 0.0616, 0.25, 0.1795], ["Hf", "4c", 0.3287, 0.25, 0.944], ["S", "4c", 0.2104, 0.25, 0.7853], ["S", "4c", 0.3354, 0.25, 0.5134], ["S", "4c", 0.4855, 0.25, 0.1048]], "relaxed_in": "r²SCAN", "starting_structure": "a calculated one from the Open Quantum Materials Database"}, "values": {"refractive_index_at_long_wavelengths": 2.54, "electronic_permittivity": 6.47, "refractive_index_at_589_nm": 2.76, "refractive_index_at_589_nm_by_polarisation": {"along a": 2.68, "along b": 2.89, "along c": 2.7}, "birefringence_at_long_wavelengths": 0.136, "birefringence_at_589_nm": 0.214, "abbe_number": null, "onset_of_direct_absorption_at_1_per_μm_eV": 2.5, "onset_above_band_gap_eV": 0.98, "onset_of_direct_absorption_at_10_per_μm_eV": 3.43, "direct_absorption_at_589_nm_per_μm": 0.27, "efficiency_of_an_ideal_solar_cell_0.5_μm_thick_by_direct_absorption_percent": 10.3}, "ground_state": {"method": "r²SCAN", "program": "dft", "energy_above_hull_meV_per_atom": 0, "magnetic_order": "none"}, "notes_on_the_results": {"notes": ["Every transition is moved up by 0.49 eV, which makes the least direct gap 1.51 eV, as in HSE06. That is also its band gap.", "The transition across r²SCAN's least direct gap, at Γ, is forbidden or nearly so: its Kane energy 2|p|²/m is under 0.01 eV. The first transition at that point whose mean Kane energy is 1 eV or more lies 1.81 eV higher.", "Direct absorption that is under 1 per μm, but can still matter in a thick piece, begins at the least direct gap of 1.51 eV.", "Some polarisation reaches 1 per μm at 2.25 eV, and at 2.62 eV all of them do, a spread of 0.37 eV. By axis, it is first reached at 2.54 eV along a, 2.25 eV along b and 2.62 eV along c.", "Up to 9 eV, the mean ε₂, smoothed by 0.1 eV, has peaks of 9.4 at 4.0 eV and 8.2 at 6.7 eV.", "Light of 589 nm lies above the direct gap, so the index there is the real part of a complex one, which we haven't tested and which can change fast with the wavelength. The mean index rises by 0.2048 from 656 to 486 nm, for an Abbe number of 8.6, which doesn't count, since the crystal absorbs at or near those wavelengths.", "Sunlight (AM1.5G) offers 28.5 mA/cm² above the band gap of 1.51 eV, of which a film 500 nm thick on a mirror, with no reflection at its front, absorbs 9.4. With only the radiative loss of a perfect absorber with that gap, a film's efficiency would be 10.3%.", "The remaining notes are on the crystal's structure and ground state.", "At its size, the gap in r²SCAN is typically 20 to 40% too narrow, by our tests, and can be under half the real one."]}, "run_times": {"this_property": ["HSE06 single point with band energies (20 atoms, 32 k-points, bands at 1 k-point): 28 s on 32 vCPUs (Intel Xeon).", "r²SCAN single point with independent-particle optics (20 atoms, 42 k-points, 233 bands, k·p interpolation between the k-points): 3.8 min on 4 vCPUs (AMD EPYC).", "r²SCAN single point with independent-particle optics (20 atoms, 42 k-points, 1 k-point for the optics, 70 empty bands): 53 s on 4 vCPUs (AMD EPYC).", "Together these used 34 vCPU-minutes."]}}